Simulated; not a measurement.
{"formula": "LaMn3Ga4O12", "space_group": "Im-3", "property": "magnetic ordering temperature, exchange couplings and magnons", "method": {"name": "r²SCAN+U (U = 1.7 eV on Mn) fit to collinear orders' energies, with a classical Monte Carlo", "program": "The DFT code and UppASD 6.0.2", "known_error": "On oxides and fluorides with a U it was mostly too low, and came within a quarter of the measured ordering temperature for 7 of 9 in our first test but only 1 of 11 in a second, where it gave 0.1 to 2 times the measured one, and it was far too high for a ferromagnetic iodide."}, "notes": ["The couplings are from the energies of collinear orders, with the relaxed crystal held. 12 runs were made, in cells of up to 40 atoms. The k-meshes have 27 to 64 points.", "The magnons are from linear spin-wave theory without anisotropy.", "The Curie–Weiss temperature is much rougher than an ordering temperature, and can have the wrong sign where couplings compete.", "A coupling's neighbours are the number of such pairs that an atom of its first site has, on average.", "With the same couplings, quantum spins S would have mean-field and Curie–Weiss temperatures (S + 1)/S times as large as these classical ones.", "With a U the couplings and magnons may still be too strong. Classical spins order too low, which can hide that in the temperature.", "The remaining notes are on the crystal's structure and ground state.", "In our tests on oxides, the gap in r²SCAN with a U missed measured ones by 0.5 eV on average, and was about as often too wide as too narrow.", "r²SCAN+U can choose the wrong magnetic order, or give one to a crystal that really has none."], "caution": "Some of these results are doubtful; see the notes after them.", "structure": {"cell": {"a": 7.416}, "sites": [["La", "2a", 0, 0, 0], ["Mn", "6b", 0, 0.5, 0.5], ["Ga", "8c", 0.25, 0.25, 0.25], ["O", "24g", 0, 0.1767, 0.3096]], "relaxed_in": "r²SCAN+U (U = 1.7 eV on Mn)", "starting_structure": "a calculated one from the Alexandria database"}, "values": {"neel_temperature_K": 22, "mean_field_temperature_K": 46, "curie_weiss_temperature_K": -73, "model_keeps_the_order": true, "magnon_bandwidth_meV": 6.2, "fastest_magnon_speed_km_per_s": 1.7, "mean_spins_with_what_they_induce_μB": {"Mn": 4.0}, "chief_couplings": [{"pair": "Mn–Mn", "distance_Å": 3.71, "neighbours": 4, "spins": "opposed", "J_meV": -3.84}, {"pair": "Mn–Mn", "distance_Å": 5.24, "neighbours": 8, "spins": "parallel", "J_meV": -0.37}, {"pair": "Mn–Mn", "distance_Å": 7.42, "neighbours": 2, "spins": "parallel", "J_meV": -0.26}]}, "ground_state": {"method": "r²SCAN+U", "program": "dft", "energy_above_hull_meV_per_atom": 16, "magnetic_order": "antiferromagnetic"}, "notes_on_the_results": {"notes": ["They are fitted to E = −Σ J e·e over pairs of unit vectors, so a positive J favours parallel spins. There are 6 couplings, out to 7.4 Å, which take in those of longer bonds. Of the couplings, 3 are too small to tell from none, and taken as none. The fit misses the energies by 0.15 meV per spin, where those energies span 15 meV per spin. So large a misfit could hide weak couplings that matter, so the results are rough.", "All of one atom's couplings add up to: Mn +11.9 meV. In such a sum each counts as positive where it favours this order. In the model, parallel spins lie 15 meV per spin above this order, with the structure held.", "In the model this order is stable against every small turn, so no spiral, canting or other order lies lower."]}, "run_times": {"this_property": ["r²SCAN+U single point, 4 runs (spin-polarised): from 13 s (20 atoms, 4×4×4 k-mesh) to 25 s (40 atoms, 3×3×3 k-mesh) on 4 vCPUs (AMD EPYC), summing to 78 s.", "r²SCAN+U single point, 8 runs (40 atoms, spin-polarised): from 12 s (3×3×3 k-mesh) to 41 s (30 k-points) on 16 vCPUs, summing to 3.0 min.", "UppASD, classical Heisenberg Monte Carlo temperature scan with the model's ground state and spin waves (6 spins and 42 couplings per cell, supercells of some thousands of spins): 25 s on 16 vCPUs (AMD EPYC).", "Together these used 60 vCPU-minutes."]}}